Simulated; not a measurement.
{"formula": "Rh5IrAl6", "space_group": "Cmmm", "property": "relaxed structure and formation energy", "method": {"name": "r²SCAN", "program": "dft", "known_error": "On alloys and other crystals with few anions or none in our tests, it missed measured formation enthalpies by 0.05 eV per atom and volumes by 1.5% on average. Its competing phases and elements may have used any of our builds. Put on one zero, their energies agreed within 0.13 meV per atom in nine of ten, but about one magnetic run in fifty ended in another state."}, "notes": ["A learned potential took the relaxation's first steps, and DFT finished it. No distortion of lower symmetry was looked for, except any that an order of spins or orbitals brings, so the crystal may be unstable against one.", "The values with spin–orbit coupling rest on a further run, with no atom moved. All the others leave it out.", "The hull is built from a list of measured and predicted phases of these elements, in the same method. Most of those were relaxed by a learned potential and then loosely by DFT, which in a few left the potential's cell as it was.", "In our tests the cohesive energies of 22 transition metals missed by 0.4 eV per atom on average, and a compound carries its elements' errors in proportion.", "The states at the Fermi level are averaged over about 0.1 eV.", "A label such as Rh1 counts that element's sites, in the structure's order.", "The formation energy is relative to fcc Rh, fcc Ir and fcc Al.", "Our list of phases has no other structure of this formula, so none was compared."], "values": {"formation_energy_eV_per_atom": -1.145, "energy_above_hull_meV_per_atom": 2, "cohesive_energy_eV_per_atom": 5.8, "band_gap_eV": 0.0, "states_at_fermi_level_per_eV_per_atom": 0.27, "unenhanced_sommerfeld_coefficient_mJ_per_K2_per_mol_of_atoms": 0.64, "density_g_per_cm3": 9.08, "volume_Å3_per_atom": 13.24, "magnetic_order": "none", "formation_energy_with_spin_orbit_eV_per_atom": -1.137, "band_gap_with_spin_orbit_eV": 0.0, "states_at_fermi_level_with_spin_orbit_per_eV_per_atom": 0.27, "dimensions_of_bonding": 3, "is_polar": false, "nearest_neighbours_Å": {"Ir–Al": 2.58, "Rh–Al": 2.58}, "neighbours": {"Rh1": "8 Al at 2.58 Å, 2 Ir at 2.98 Å and 4 Rh at 2.98 Å", "Rh2": "8 Al at 2.58 Å and 6 Rh at 2.98 Å", "Rh3": "8 Al (6 at 2.58 and 2 at 2.59 Å), 4 Rh at 2.98 Å and 2 Ir at 2.98 Å", "Ir": "8 Al (4 at 2.58 and 4 at 2.59 Å) and 6 Rh at 2.98 Å", "Al1": "6 Rh (4 at 2.58 and 2 at 2.59 Å), 2 Ir at 2.58 Å and 6 Al (1 at 2.97, 4 at 2.98 and 1 at 2.99 Å)", "Al2": "7 Rh at 2.58 Å, 1 Ir at 2.59 Å and 6 Al (1 at 2.97 and 5 at 2.98 Å)"}, "lowest_mixture_of_other_formulas": [{"formula": "RhAl", "space_group": "Pm-3m", "share_of_atoms": 0.667, "formation_energy_eV_per_atom": -1.167, "structure_is_from": "the Materials Project"}, {"formula": "RhIrAl2", "space_group": "Fm-3m", "share_of_atoms": 0.333, "formation_energy_eV_per_atom": -1.107, "structure_is_from": "the Materials Project"}], "energy_above_that_mixture_meV_per_atom": 2}, "structure": {"cell": {"a": 4.218, "b": 12.652, "c": 5.955}, "sites": [["Rh", "2a", 0, 0, 0], ["Rh", "4i", 0, 0.3332, 0], ["Rh", "4j", 0, 0.3332, 0.5], ["Ir", "2d", 0, 0, 0.5], ["Al", "4l", 0, 0.5, 0.2491], ["Al", "8n", 0, 0.167, 0.2494]], "relaxed_in": "r²SCAN", "before_relaxation": {"source": "a calculated one from the Alexandria database", "space_group": "Cmmm", "cell": {"a": 4.252, "b": 12.755, "c": 6.007}, "sites": [["Rh", "2a", 0, 0, 0], ["Rh", "4i", 0, 0.3331, 0], ["Rh", "4j", 0, 0.3333, 0.5], ["Ir", "2d", 0, 0, 0.5], ["Al", "4l", 0, 0.5, 0.249], ["Al", "8n", 0, 0.167, 0.2495]]}}, "notes_on_the_results": {"notes": ["The relaxed crystal is itself among the listed phases, one from Alexandria.", "No lower state came from starting with parallel spins."]}, "run_times": {"relaxation_and_ground_state": ["The learned potential PET-MAD, first guess at the structure, which DFT may not use (12 atoms): 16 s on 4 vCPUs (AMD EPYC).", "r²SCAN single point, 5 runs (12 atoms): from 6 s (192 k-points, light settings) to 24 s (540 k-points) on 4 vCPUs (AMD EPYC), summing to 72 s.", "r²SCAN relaxation, 2 runs (12 atoms): 9 s (270 k-points, 5 steps) and 13 s (540 k-points, 4 steps) on 16 vCPUs (AMD EPYC).", "r²SCAN single point with band energies (12 atoms, 320 k-points, bands at 244 k-points): 10 s on 16 vCPUs (AMD EPYC).", "r²SCAN single point with density of states (12 atoms, 144 k-points, 1,152-point k-mesh for the density of states): 9 s on 16 vCPUs (Intel Xeon).", "r²SCAN+SOC single point with density of states (12 atoms, 144 k-points, 1,152-point k-mesh for the density of states): 23 s on 16 vCPUs (AMD EPYC).", "Together these used 23 vCPU-minutes."]}}